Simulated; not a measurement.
{"formula": "PtIn4Ga", "space_group": "I4_1/amd", "property": "optical response and colour of a metal", "method": {"name": "r²SCAN", "program": "dft", "known_error": "In our tests on 21 metals, its reflectance near 633 nm missed the measured one by 4 percentage points in the median, but by 19 to 28 in copper, TiN and AuAl₂, and in an earlier test by 38 in VN."}, "notes": ["The spectrum is that of independent particles, without local fields or spin–orbit coupling. The free electrons' damping isn't calculated, but taken as 0.1 eV. The transitions between bands are smeared by 0.1 eV, and their lifetimes, which would smooth peaks and dips, are left out.", "A reflectance is a flat surface's at normal incidence, and the colour is that of its mirror reflection in daylight. They and ε are means over polarisations. The film is free-standing and has that mean ε, and the sunlight is AM1.5G. The sphere is far smaller than the wavelength, and a value for a range is a mean over photon energy.", "The lowest plasmon is taken as the first energy at which ε₁ rises through zero with an ε₂ under 2, or under 5 if that zero is sharp. The strongest peak of energy loss can lie far higher. Over 8 eV ε₁ often grazes zero, so the plasmon can be many eV wide, and another zero could have counted. Its energy hasn't been tested against measurement."], "structure": {"origin_choice": 2, "cell": {"a": 6.511, "c": 13.039}, "sites": [["Pt", "4a", 0, 0.75, 0.125], ["In", "16f", 0.2407, 0, 0], ["Ga", "4b", 0, 0.25, 0.375]], "relaxed_in": "r²SCAN", "starting_structure": "a guess, made by putting other elements into another crystal's structure, and relaxing or resizing it with learned potentials"}, "values": {"unscreened_plasma_energy_of_free_electrons_eV": 6.06, "polarisation_of_plasmon_and_onset": "none, as they are those of the mean ε", "lowest_plasmon_eV": 12.31, "interband_onset_eV": null, "reflectance_percent": {"450 nm": 76, "550 nm": 72, "633 nm": 69, "650 nm": 67}, "permittivity_at_633_nm": {"ε1": -11, "ε2": 39}, "interband_ε2": {"0.5 eV": 74, "0.75 eV": 41, "1 eV": 27, "1.25 eV": 22, "1.5 eV": 27, "2 eV": 38, "3 eV": 9.8, "5 eV": 4.3}, "plasmonic_quality_−ε1/ε2_at_633_nm": 0.27, "colour_CIELAB": {"L*": 88, "a*": -1, "b*": -3, "C*": 3}, "sunlight_absorbed_by_an_opaque_piece_percent": 28, "daylight_through_a_10_nm_film_percent": 12, "width_of_hyperbolic_range_eV": 0.0, "absorption_of_a_small_sphere_in_water_um2_per_um3": {"400 to 700 nm": 9.2, "700 to 1350 nm": 4.4}, "mean_interband_ε2_from_800_to_2500_nm": 34}, "ground_state": {"method": "r²SCAN", "program": "dft", "energy_above_hull_meV_per_atom": 5, "magnetic_order": "none"}, "notes_on_the_results": {"notes": ["The free electrons' plasma energy is 6.06 eV (6.0 across c and 6.1 along c). With the transitions between bands, the lowest plasmon lies at 12.31 eV, where the mean ε₁ rises through zero and ε₂, with the free electrons' part, is 0.58.", "Up to 8 eV, the mean ε₂ of the transitions between bands has a local peak of 39 at 1.9 eV. It is already over 1 at 0.3 eV, the lowest energy that is looked at, so no onset is given. A clear window, in which it stays under 1 just above the plasmon, is looked for only where the plasmon lies under 5 eV.", "At 633 nm, depending on the polarisation, it reflects 68% across c and 71% along c, a contrast of 3 points.", "The absorption of a small sphere of it in water has no strong, clear peak between 0.5 and 5 eV, but rises to 112 μm² per μm³ by 5 eV. The sphere's plasmon needs ε₁ near −3.5 and a small ε₂.", "From 1.60 eV to 1.81 eV, ε₁ is negative for one polarisation and positive for another. But to count as hyperbolic it has to be larger in size than ε₂ in both, and no such range is 0.05 eV wide. Within that stretch it comes nearest at 1.72 eV, where ε is 1.9 + 33i across c and −5.6 + 38i along c."]}, "run_times": {"this_property": ["r²SCAN single point with independent-particle optics (12 atoms, 245 k-points, 174 bands, k·p interpolation between the k-points): 2.3 min on 4 vCPUs (AMD EPYC)."]}}